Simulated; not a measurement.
{"material": "amorphous Ge₀.₇Hf₀.₃O₂ on GaN", "family": "amorphous insulators on GaN and silicon carbide", "design": {"channel": "GaN", "host": "Ge", "guest": "Hf", "share": 0.3, "nitrogen": 0}, "what": "one periodic stack of amorphous Ge₀.₇Hf₀.₃O₂ and GaN(0001), with two interfaces", "formula": "Ga120Hf12Ge28H18N120O89", "method": "Quenched from the melt with the learned potential PET-MAD, and partly relaxed in r²SCAN with the channel's inner planes held. The barriers use this stack's line-up, HSE06 edges for the channel, and dielectric-dependent PBE0 edges for the vibrating glass. The channel is two mirrored halves, whose backs are capped with hydrogen and face each other across a gap.", "check_against_measurements": {"summary": "Barriers for holes were compared with 18 photoemission values from three groups, mostly of simple oxides on GaN. A change of insulator within one group's values was 0.63 eV off, against 1.03 eV for predicting no change, but among the metal oxides alone it was hardly better than predicting no change. Barriers for electrons failed the same check (1.6 eV off, no better than no change), and oxynitrides, the interface's own dipole and the other properties are unchecked.", "properties": {"barrier for holes": {"bar": "missed, with an error in a change of 0.63 eV, where 0.5 was allowed and predicting no change gives 1.03", "least_change_taken_as_resolved": "0.65 eV"}}, "failed": {"barrier for electrons": "an error in a change of 1.63 eV, against a bar of 0.50 and 1.60 for predicting no change"}}, "known_limit": "Against 12 measured cases on GaN and SiC, ten of this method's conduction edges were within about 0.8 eV, as often high as low. MgO's was about 3 eV too low, and that of an oxide of Al and Ti 1.5 eV too high. So a change in the barrier for electrons between insulators was no better than predicting none.", "caveats": ["By our own rule, a cell is partly crystallised if its cations' strongest Bragg peak is over half a perfect crystal's. Glassy ones have 0.15 to 0.4 of it, and some lie between.", "The hybrid's gaps of these glasses can miss those of real films by about 2 eV either way. Silica's is 9.9 eV against a measured 8.9 (Afanas'ev and Stesmans, 2000), and MgO's barriers on GaN are 2.3 eV for holes and 0.1 for electrons, against a measured 1.2 and 2.8 (Supardan and colleagues, 2019)."], "quench_ps": 13.8, "partly_crystallised": false, "strongest_bragg_peak_of_the_cations": 0.203, "barriers_ev": {"electrons": 2.192, "holes": 1.241}, "r2scan_gap_at_one_k_point_ev": 1.703, "largest_force_left_ev_angstrom": 0.301, "structure_from_learned_potential": {"lattice_angstrom": [[9.567, 5.524, 0.0], [-9.567, 5.524, 0.0], [0.0, 0.0, 48.804]], "sites_fractional": [["Ga", 0.9977, 0.498, 0.5739], ["Ga", 0.1685, 0.8305, 0.5745], ["Ga", 0.9967, 0.9966, 0.5731], ["Ga", 0.1593, 0.3248, 0.5766], ["Ga", 0.3328, 0.6621, 0.5745], ["Ga", 0.3294, 0.1654, 0.5752], ["Ga", 0.4963, 0.4945, 0.5736], ["Ga", 0.6645, 0.83, 0.5754], ["Ga", 0.4953, 0.9947, 0.5766], ["Ga", 0.6614, 0.3333, 0.5755], ["Ga", 0.8345, 0.6677, 0.5752], ["Ga", 0.8312, 0.1649, 0.5749], ["N", 0.1672, 0.6646, 0.5614], ["N", 0.3317, 0.9987, 0.5625], ["N", 0.1636, 0.1626, 0.5614], ["N", 0.3265, 0.4909, 0.5618], ["N", 0.4997, 0.8328, 0.5619], ["N", 0.4962, 0.3292, 0.5613], ["N", 0.6665, 0.6635, 0.5618], ["N", 0.8284, 0.9973, 0.5614], ["N", 0.6631, 0.1652, 0.5633], ["N", 0.8282, 0.4983, 0.5621], ["N", 0.0019, 0.8317, 0.5615], ["N", 0.9968, 0.3309, 0.5619], ["Ga", 0.1672, 0.6665, 0.5216], ["Ga", 0.3334, 0.0, 0.5221], ["Ga", 0.1669, 0.1669, 0.5217], ["Ga", 0.3318, 0.4983, 0.5219], ["Ga", 0.5003, 0.8337, 0.522], ["Ga", 0.4996, 0.3327, 0.5215], ["Ga", 0.667, 0.6665, 0.5218], ["Ga", 0.8321, 0.9995, 0.5216], ["Ga", 0.6661, 0.1664, 0.5225], ["Ga", 0.8322, 0.4998, 0.5219], ["Ga", 0.0005, 0.833, 0.5215], ["Ga", 0.0001, 0.3329, 0.5219], ["N", 0.0, 0.5, 0.5086], ["N", 0.1667, 0.8333, 0.5086], ["N", 0.0, 0.0, 0.5086], ["N", 0.1667, 0.3333, 0.5086], ["N", 0.3333, 0.6667, 0.5086], ["N", 0.3333, 0.1667, 0.5086], ["N", 0.5, 0.5, 0.5086], ["N", 0.6667, 0.8333, 0.5086], ["N", 0.5, 0.0, 0.5086], ["N", 0.6667, 0.3333, 0.5086], ["N", 0.8333, 0.6667, 0.5086], ["N", 0.8333, 0.1667, 0.5086], ["Ga", 0.0, 0.5, 0.4685], ["Ga", 0.1667, 0.8333, 0.4685], ["Ga", 0.0, 0.0, 0.4685], ["Ga", 0.1667, 0.3333, 0.4685], ["Ga", 0.3333, 0.6667, 0.4685], ["Ga", 0.3333, 0.1667, 0.4685], ["Ga", 0.5, 0.5, 0.4685], ["Ga", 0.6667, 0.8333, 0.4685], ["Ga", 0.5, 0.0, 0.4685], ["Ga", 0.6667, 0.3333, 0.4685], ["Ga", 0.8333, 0.6667, 0.4685], ["Ga", 0.8333, 0.1667, 0.4685], ["N", 0.1667, 0.6667, 0.4553], ["N", 0.3333, 1.0, 0.4553], ["N", 0.1667, 0.1667, 0.4553], ["N", 0.3333, 0.5, 0.4553], ["N", 0.5, 0.8333, 0.4553], ["N", 0.5, 0.3333, 0.4553], ["N", 0.6667, 0.6667, 0.4553], ["N", 0.8333, 1.0, 0.4553], ["N", 0.6667, 0.1667, 0.4553], ["N", 0.8333, 0.5, 0.4553], ["N", 0.0, 0.8333, 0.4553], ["N", 1.0, 0.3333, 0.4553], ["Ga", 0.1667, 0.6667, 0.4153], ["Ga", 0.3333, 1.0, 0.4153], ["Ga", 0.1667, 0.1667, 0.4153], ["Ga", 0.3333, 0.5, 0.4153], ["Ga", 0.5, 0.8333, 0.4153], ["Ga", 0.5, 0.3333, 0.4153], ["Ga", 0.6667, 0.6667, 0.4153], ["Ga", 0.8333, 1.0, 0.4153], ["Ga", 0.6667, 0.1667, 0.4153], ["Ga", 0.8333, 0.5, 0.4153], ["Ga", 0.0, 0.8333, 0.4153], ["Ga", 1.0, 0.3333, 0.4153], ["N", 0.0, 0.5, 0.4021], ["N", 0.1667, 0.8333, 0.4021], ["N", 0.0, 0.0, 0.4021], ["N", 0.1667, 0.3333, 0.4021], ["N", 0.3333, 0.6667, 0.4021], ["N", 0.3333, 0.1667, 0.4021], ["N", 0.5, 0.5, 0.4021], ["N", 0.6667, 0.8333, 0.4021], ["N", 0.5, 0.0, 0.4021], ["N", 0.6667, 0.3333, 0.4021], ["N", 0.8333, 0.6667, 0.4021], ["N", 0.8333, 0.1667, 0.4021], ["Ga", 0.0, 0.5, 0.362], ["Ga", 0.1667, 0.8333, 0.362], ["Ga", 0.0, 0.0, 0.362], ["Ga", 0.1667, 0.3333, 0.362], ["Ga", 0.3333, 0.6667, 0.362], ["Ga", 0.3333, 0.1667, 0.362], ["Ga", 0.5, 0.5, 0.362], ["Ga", 0.6667, 0.8333, 0.362], ["Ga", 0.5, 0.0, 0.362], ["Ga", 0.6667, 0.3333, 0.362], ["Ga", 0.8333, 0.6667, 0.362], ["Ga", 0.8333, 0.1667, 0.362], ["N", 0.1667, 0.6667, 0.3489], ["N", 0.3333, 1.0, 0.3489], ["N", 0.1667, 0.1667, 0.3489], ["N", 0.3333, 0.5, 0.3489], ["N", 0.5, 0.8333, 0.3489], ["N", 0.5, 0.3333, 0.3489], ["N", 0.6667, 0.6667, 0.3489], ["N", 0.8333, 1.0, 0.3489], ["N", 0.6667, 0.1667, 0.3489], ["N", 0.8333, 0.5, 0.3489], ["N", 0.0, 0.8333, 0.3489], ["N", 1.0, 0.3333, 0.3489], ["H", 0.3333, 1.0, 0.328], ["H", 0.1667, 0.1667, 0.328], ["H", 0.3333, 0.5, 0.328], ["H", 0.5, 0.8333, 0.328], ["H", 0.6667, 0.6667, 0.328], ["H", 0.6667, 0.1667, 0.328], ["H", 0.8333, 0.5, 0.328], ["H", 0.0, 0.8333, 0.328], ["H", 1.0, 0.3333, 0.328], ["Ga", 0.0032, 0.5016, 0.0013], ["Ga", 0.1675, 0.8356, 0.9992], ["Ga", 0.001, 0.999, 0.0014], ["Ga", 0.1671, 0.3345, 0.0026], ["Ga", 0.3335, 0.6739, 0.9987], ["Ga", 0.3365, 0.1747, 0.0011], ["Ga", 0.5096, 0.5214, 0.0003], ["Ga", 0.6602, 0.8238, 0.0002], ["Ga", 0.4963, 0.0053, 0.9977], ["Ga", 0.6703, 0.3364, 0.0005], ["Ga", 0.8353, 0.6658, 0.0016], ["Ga", 0.8315, 0.1643, 0.0007], ["N", 0.1682, 0.6696, 0.0132], ["N", 0.3329, 0.0054, 0.013], ["N", 0.1679, 0.1691, 0.0143], ["N", 0.3342, 0.5052, 0.012], ["N", 0.5004, 0.8405, 0.0123], ["N", 0.5046, 0.3453, 0.0118], ["N", 0.6752, 0.6707, 0.0162], ["N", 0.829, 0.9956, 0.0118], ["N", 0.6652, 0.166, 0.0122], ["N", 0.8366, 0.499, 0.0139], ["N", 0.0018, 0.8332, 0.0133], ["N", 0.9979, 0.3302, 0.0138], ["Ga", 0.1674, 0.6676, 0.0531], ["Ga", 0.3333, 0.0001, 0.053], ["Ga", 0.167, 0.1666, 0.0539], ["Ga", 0.3341, 0.5016, 0.053], ["Ga", 0.5001, 0.8348, 0.0525], ["Ga", 0.5009, 0.3355, 0.0528], ["Ga", 0.6678, 0.6672, 0.0547], ["Ga", 0.8323, 0.9987, 0.0529], ["Ga", 0.6657, 0.1657, 0.0529], ["Ga", 0.8338, 0.5, 0.0536], ["Ga", 0.0007, 0.8329, 0.0532], ["Ga", 0.9993, 0.3329, 0.0537], ["N", 0.0, 0.5, 0.0663], ["N", 0.1667, 0.8333, 0.0663], ["N", 0.0, 0.0, 0.0663], ["N", 0.1667, 0.3333, 0.0663], ["N", 0.3333, 0.6667, 0.0663], ["N", 0.3333, 0.1667, 0.0663], ["N", 0.5, 0.5, 0.0663], ["N", 0.6667, 0.8333, 0.0663], ["N", 0.5, 0.0, 0.0663], ["N", 0.6667, 0.3333, 0.0663], ["N", 0.8333, 0.6667, 0.0663], ["N", 0.8333, 0.1667, 0.0663], ["Ga", 0.0, 0.5, 0.1064], ["Ga", 0.1667, 0.8333, 0.1064], ["Ga", 0.0, 0.0, 0.1064], ["Ga", 0.1667, 0.3333, 0.1064], ["Ga", 0.3333, 0.6667, 0.1064], ["Ga", 0.3333, 0.1667, 0.1064], ["Ga", 0.5, 0.5, 0.1064], ["Ga", 0.6667, 0.8333, 0.1064], ["Ga", 0.5, 0.0, 0.1064], ["Ga", 0.6667, 0.3333, 0.1064], ["Ga", 0.8333, 0.6667, 0.1064], ["Ga", 0.8333, 0.1667, 0.1064], ["N", 0.1667, 0.6667, 0.1195], ["N", 0.3333, 1.0, 0.1195], ["N", 0.1667, 0.1667, 0.1195], ["N", 0.3333, 0.5, 0.1195], ["N", 0.5, 0.8333, 0.1195], ["N", 0.5, 0.3333, 0.1195], ["N", 0.6667, 0.6667, 0.1195], ["N", 0.8333, 1.0, 0.1195], ["N", 0.6667, 0.1667, 0.1195], ["N", 0.8333, 0.5, 0.1195], ["N", 0.0, 0.8333, 0.1195], ["N", 1.0, 0.3333, 0.1195], ["Ga", 0.1667, 0.6667, 0.1596], ["Ga", 0.3333, 1.0, 0.1596], ["Ga", 0.1667, 0.1667, 0.1596], ["Ga", 0.3333, 0.5, 0.1596], ["Ga", 0.5, 0.8333, 0.1596], ["Ga", 0.5, 0.3333, 0.1596], ["Ga", 0.6667, 0.6667, 0.1596], ["Ga", 0.8333, 1.0, 0.1596], ["Ga", 0.6667, 0.1667, 0.1596], ["Ga", 0.8333, 0.5, 0.1596], ["Ga", 0.0, 0.8333, 0.1596], ["Ga", 1.0, 0.3333, 0.1596], ["N", 0.0, 0.5, 0.1728], ["N", 0.1667, 0.8333, 0.1728], ["N", 0.0, 0.0, 0.1728], ["N", 0.1667, 0.3333, 0.1728], ["N", 0.3333, 0.6667, 0.1728], ["N", 0.3333, 0.1667, 0.1728], ["N", 0.5, 0.5, 0.1728], ["N", 0.6667, 0.8333, 0.1728], ["N", 0.5, 0.0, 0.1728], ["N", 0.6667, 0.3333, 0.1728], ["N", 0.8333, 0.6667, 0.1728], ["N", 0.8333, 0.1667, 0.1728], ["Ga", 0.0, 0.5, 0.2129], ["Ga", 0.1667, 0.8333, 0.2129], ["Ga", 0.0, 0.0, 0.2129], ["Ga", 0.1667, 0.3333, 0.2129], ["Ga", 0.3333, 0.6667, 0.2129], ["Ga", 0.3333, 0.1667, 0.2129], ["Ga", 0.5, 0.5, 0.2129], ["Ga", 0.6667, 0.8333, 0.2129], ["Ga", 0.5, 0.0, 0.2129], ["Ga", 0.6667, 0.3333, 0.2129], ["Ga", 0.8333, 0.6667, 0.2129], ["Ga", 0.8333, 0.1667, 0.2129], ["N", 0.1667, 0.6667, 0.226], ["N", 0.3333, 1.0, 0.226], ["N", 0.1667, 0.1667, 0.226], ["N", 0.3333, 0.5, 0.226], ["N", 0.5, 0.8333, 0.226], ["N", 0.5, 0.3333, 0.226], ["N", 0.6667, 0.6667, 0.226], ["N", 0.8333, 1.0, 0.226], ["N", 0.6667, 0.1667, 0.226], ["N", 0.8333, 0.5, 0.226], ["N", 0.0, 0.8333, 0.226], ["N", 1.0, 0.3333, 0.226], ["H", 0.3333, 1.0, 0.2469], ["H", 0.1667, 0.1667, 0.2469], ["H", 0.3333, 0.5, 0.2469], ["H", 0.5, 0.8333, 0.2469], ["H", 0.6667, 0.6667, 0.2469], ["H", 0.6667, 0.1667, 0.2469], ["H", 0.8333, 0.5, 0.2469], ["H", 0.0, 0.8333, 0.2469], ["H", 1.0, 0.3333, 0.2469], ["O", 0.4339, 0.5274, 0.7561], ["Hf", 0.3244, 0.9533, 0.6442], ["Ge", 0.0145, 0.6643, 0.6264], ["O", 0.6595, 0.7932, 0.6128], ["Ge", 0.149, 0.27, 0.6851], ["Ge", 0.0138, 0.3501, 0.9482], ["O", 0.2078, 0.7254, 0.7237], ["O", 0.1229, 0.2812, 0.6131], ["O", 0.3523, 0.6819, 0.8075], ["Ge", 0.7272, 0.4989, 0.9452], ["Hf", 0.2449, 0.1123, 0.8833], ["O", 0.4493, 0.9926, 0.7226], ["O", 0.02, 0.0165, 0.9644], ["O", 0.487, 0.998, 0.6146], ["O", 0.8247, 0.493, 0.9177], ["O", 0.6907, 0.5615, 0.8677], ["O", 0.9159, 0.4962, 0.7641], ["O", 0.8876, 0.7085, 0.6132], ["O", 0.8144, 0.0409, 0.9062], ["Ge", 0.0735, 0.1208, 0.7413], ["Ge", 0.314, 0.9122, 0.9407], ["O", 0.6263, 0.3653, 0.8177], ["Hf", 0.4896, 0.6477, 0.8283], ["Ge", 0.9762, 0.1544, 0.6304], ["O", 0.1442, 0.3119, 0.9631], ["O", 0.4775, 0.1532, 0.6523], ["O", 0.8273, 0.16, 0.6139], ["O", 0.9198, 0.0324, 0.7602], ["O", 0.334, 0.6965, 0.8596], ["O", 0.0609, 0.2314, 0.8352], ["Hf", 0.0669, 0.5393, 0.7394], ["O", 0.6162, 0.6583, 0.8009], ["O", 0.4345, 0.4734, 0.8495], ["O", 0.2167, 0.2975, 0.8755], ["Ge", 0.2581, 0.3204, 0.8389], ["O", 0.6278, 0.9403, 0.7566], ["Ge", 0.0862, 0.9573, 0.6892], ["O", 0.3303, 0.2107, 0.9632], ["O", 0.4643, 0.0427, 0.9607], ["O", 0.0213, 0.4904, 0.9641], ["Ge", 0.4665, 0.5101, 0.6799], ["O", 0.9647, 0.9929, 0.6104], ["O", 0.7274, 0.7459, 0.7491], ["O", 0.0378, 0.2129, 0.7145], ["Ge", 0.1607, 0.1589, 0.9502], ["O", 0.1678, 0.1328, 0.6733], ["O", 0.919, 0.7987, 0.8418], ["Ge", 0.0626, 0.7843, 0.852], ["O", 0.5409, 0.7366, 0.9122], ["O", 0.7835, 0.519, 0.6941], ["O", 0.2403, 0.9458, 0.6853], ["O", 0.6022, 0.6016, 0.7032], ["O", 0.3484, 0.7115, 0.9613], ["O", 0.0156, 0.6247, 0.6608], ["O", 0.1711, 0.831, 0.9618], ["Hf", 0.8206, 0.838, 0.8704], ["Hf", 0.729, 0.3645, 0.7832], ["O", 0.8104, 0.6456, 0.9648], ["Ge", 0.833, 0.5874, 0.8881], ["O", 0.1332, 0.0254, 0.724], ["O", 0.3315, 0.1741, 0.6131], ["O", 0.6627, 0.1677, 0.917], ["Ge", 0.4779, 0.2997, 0.6317], ["Ge", 0.6048, 0.0731, 0.7413], ["O", 0.6206, 0.7947, 0.8571], ["O", 0.299, 0.4221, 0.6952], ["O", 0.1765, 0.8129, 0.614], ["Ge", 0.7383, 0.0736, 0.9338], ["O", 0.9312, 0.8088, 0.7035], ["O", 0.3014, 0.0466, 0.9224], ["O", 0.8419, 0.2926, 0.8069], ["Ge", 0.7607, 0.9145, 0.7436], ["O", 0.6059, 0.183, 0.7663], ["Ge", 0.8963, 0.4714, 0.679], ["O", 0.4877, 0.3845, 0.6622], ["Ge", 0.7759, 0.6731, 0.6902], ["Ge", 0.3207, 0.8616, 0.7028], ["O", 0.3041, 0.4187, 0.8071], ["Ge", 0.9622, 0.3168, 0.8302], ["Hf", 0.8227, 0.1224, 0.689], ["O", 0.4963, 0.4892, 0.612], ["O", 0.5534, 0.4276, 0.9341], ["Hf", 0.4817, 0.8301, 0.8832], ["O", 0.9988, 0.0204, 0.8741], ["O", 0.4547, 0.2399, 0.8914], ["O", 0.676, 0.3334, 0.9626], ["O", 0.5661, 0.6757, 0.9716], ["O", 0.9874, 0.5131, 0.6107], ["O", 0.9897, 0.628, 0.8716], ["O", 0.6345, 0.325, 0.6141], ["Ge", 0.2756, 0.4088, 0.7709], ["O", 0.0488, 0.8859, 0.6528], ["O", 0.8675, 0.2269, 0.8633], ["Hf", 0.4957, 0.2231, 0.9318], ["O", 0.8002, 0.3118, 0.6626], ["O", 0.7552, 0.7182, 0.6565], ["O", 0.8869, 0.0109, 0.6548], ["O", 0.8538, 0.1903, 0.9604], ["O", 0.7071, 0.3397, 0.8706], ["O", 0.99, 0.444, 0.7044], ["Hf", 0.5525, 0.3668, 0.8529], ["Ge", 0.8891, 0.8607, 0.6379], ["O", 0.1471, 0.7574, 0.8242], ["O", 0.3594, 0.6573, 0.6109], ["O", 0.8563, 0.7498, 0.9011], ["O", 0.1918, 0.9241, 0.8704], ["O", 0.4634, 0.6347, 0.6589], ["O", 0.0947, 0.4846, 0.8388], ["O", 0.1418, 0.1603, 0.9158], ["O", 0.0165, 0.2651, 0.6632], ["O", 0.0097, 0.332, 0.9141], ["O", 0.7824, 0.9501, 0.7087], ["Ge", 0.2213, 0.6546, 0.8302], ["O", 0.6601, 0.0382, 0.6649], ["Hf", 0.0136, 0.1985, 0.8855], ["Ge", 0.6085, 0.5974, 0.767], ["Ge", 0.702, 0.1885, 0.8787], ["O", 0.3701, 0.8416, 0.6689], ["O", 0.6389, 0.931, 0.956], ["O", 0.1558, 0.4556, 0.7605], ["Hf", 0.6602, 0.16, 0.6375], ["Ge", 0.5076, 0.7505, 0.946], ["O", 0.7441, 0.1754, 0.7195], ["Ge", 0.5001, 0.6488, 0.6245], ["O", 0.5734, 0.0248, 0.869], ["O", 0.2083, 0.2323, 0.7631], ["O", 0.657, 0.4748, 0.7646], ["O", 0.3792, 0.851, 0.9153], ["O", 0.3261, 0.204, 0.8435]]}, "structure_after_r2scan": {"lattice_angstrom": [[9.567, 5.524, 0.0], [-9.567, 5.524, 0.0], [0.0, 0.0, 48.804]], "sites_fractional": [["Ga", 0.9994, 0.5056, 0.5759], ["Ga", 0.1717, 0.8336, 0.5763], ["Ga", 0.9997, 0.9984, 0.5732], ["Ga", 0.1604, 0.3264, 0.5767], ["Ga", 0.3367, 0.6661, 0.5753], ["Ga", 0.3311, 0.1686, 0.5744], ["Ga", 0.4982, 0.4984, 0.5736], ["Ga", 0.6686, 0.8331, 0.5751], ["Ga", 0.5002, 0.9969, 0.5751], ["Ga", 0.6612, 0.3344, 0.5751], ["Ga", 0.8344, 0.6672, 0.5748], ["Ga", 0.8345, 0.1681, 0.5741], ["N", 0.1714, 0.6691, 0.5623], ["N", 0.3344, 0.0008, 0.5627], ["N", 0.1644, 0.1646, 0.561], ["N", 0.3274, 0.4943, 0.5623], ["N", 0.5037, 0.8339, 0.5614], ["N", 0.4979, 0.3329, 0.561], ["N", 0.6683, 0.6671, 0.5614], ["N", 0.8315, 0.9999, 0.5612], ["N", 0.6661, 0.1682, 0.5627], ["N", 0.8282, 0.4986, 0.5619], ["N", 0.0051, 0.8329, 0.562], ["N", 0.999, 0.3377, 0.5624], ["Ga", 0.1676, 0.6672, 0.5223], ["Ga", 0.333, 0.9997, 0.5223], ["Ga", 0.1667, 0.1671, 0.5216], ["Ga", 0.3317, 0.4988, 0.5223], ["Ga", 0.5007, 0.8334, 0.5218], ["Ga", 0.5, 0.3334, 0.5215], ["Ga", 0.6672, 0.6669, 0.5217], ["Ga", 0.8324, 0.9997, 0.5215], ["Ga", 0.6666, 0.167, 0.5222], ["Ga", 0.8325, 0.4997, 0.522], ["Ga", 0.0013, 0.8332, 0.5219], ["Ga", 0.0006, 0.3347, 0.5223], ["N", 0.0, 0.5, 0.5086], ["N", 0.1667, 0.8333, 0.5086], ["N", 0.0, 0.0, 0.5086], ["N", 0.1667, 0.3333, 0.5086], ["N", 0.3333, 0.6667, 0.5086], ["N", 0.3333, 0.1667, 0.5086], ["N", 0.5, 0.5, 0.5086], ["N", 0.6667, 0.8333, 0.5086], ["N", 0.5, 0.0, 0.5086], ["N", 0.6667, 0.3333, 0.5086], ["N", 0.8333, 0.6667, 0.5086], ["N", 0.8333, 0.1667, 0.5086], ["Ga", 0.0, 0.5, 0.4685], ["Ga", 0.1667, 0.8333, 0.4685], ["Ga", 0.0, 0.0, 0.4685], ["Ga", 0.1667, 0.3333, 0.4685], ["Ga", 0.3333, 0.6667, 0.4685], ["Ga", 0.3333, 0.1667, 0.4685], ["Ga", 0.5, 0.5, 0.4685], ["Ga", 0.6667, 0.8333, 0.4685], ["Ga", 0.5, 0.0, 0.4685], ["Ga", 0.6667, 0.3333, 0.4685], ["Ga", 0.8333, 0.6667, 0.4685], ["Ga", 0.8333, 0.1667, 0.4685], ["N", 0.1667, 0.6667, 0.4553], ["N", 0.3333, 1.0, 0.4553], ["N", 0.1667, 0.1667, 0.4553], ["N", 0.3333, 0.5, 0.4553], ["N", 0.5, 0.8333, 0.4553], ["N", 0.5, 0.3333, 0.4553], ["N", 0.6667, 0.6667, 0.4553], ["N", 0.8333, 1.0, 0.4553], ["N", 0.6667, 0.1667, 0.4553], ["N", 0.8333, 0.5, 0.4553], ["N", 0.0, 0.8333, 0.4553], ["N", 1.0, 0.3333, 0.4553], ["Ga", 0.1667, 0.6667, 0.4153], ["Ga", 0.3333, 1.0, 0.4153], ["Ga", 0.1667, 0.1667, 0.4153], ["Ga", 0.3333, 0.5, 0.4153], ["Ga", 0.5, 0.8333, 0.4153], ["Ga", 0.5, 0.3333, 0.4153], ["Ga", 0.6667, 0.6667, 0.4153], ["Ga", 0.8333, 1.0, 0.4153], ["Ga", 0.6667, 0.1667, 0.4153], ["Ga", 0.8333, 0.5, 0.4153], ["Ga", 0.0, 0.8333, 0.4153], ["Ga", 1.0, 0.3333, 0.4153], ["N", 0.0, 0.5, 0.4021], ["N", 0.1667, 0.8333, 0.4021], ["N", 0.0, 0.0, 0.4021], ["N", 0.1667, 0.3333, 0.4021], ["N", 0.3333, 0.6667, 0.4021], ["N", 0.3333, 0.1667, 0.4021], ["N", 0.5, 0.5, 0.4021], ["N", 0.6667, 0.8333, 0.4021], ["N", 0.5, 0.0, 0.4021], ["N", 0.6667, 0.3333, 0.4021], ["N", 0.8333, 0.6667, 0.4021], ["N", 0.8333, 0.1667, 0.4021], ["Ga", 0.0, 0.5, 0.362], ["Ga", 0.1667, 0.8333, 0.362], ["Ga", 0.0, 0.0, 0.362], ["Ga", 0.1667, 0.3333, 0.362], ["Ga", 0.3333, 0.6667, 0.362], ["Ga", 0.3333, 0.1667, 0.362], ["Ga", 0.5, 0.5, 0.362], ["Ga", 0.6667, 0.8333, 0.362], ["Ga", 0.5, 0.0, 0.362], ["Ga", 0.6667, 0.3333, 0.362], ["Ga", 0.8333, 0.6667, 0.362], ["Ga", 0.8333, 0.1667, 0.362], ["N", 0.1667, 0.6667, 0.3489], ["N", 0.3333, 1.0, 0.3489], ["N", 0.1667, 0.1667, 0.3489], ["N", 0.3333, 0.5, 0.3489], ["N", 0.5, 0.8333, 0.3489], ["N", 0.5, 0.3333, 0.3489], ["N", 0.6667, 0.6667, 0.3489], ["N", 0.8333, 1.0, 0.3489], ["N", 0.6667, 0.1667, 0.3489], ["N", 0.8333, 0.5, 0.3489], ["N", 0.0, 0.8333, 0.3489], ["N", 1.0, 0.3333, 0.3489], ["H", 0.3333, 1.0, 0.328], ["H", 0.1667, 0.1667, 0.328], ["H", 0.3333, 0.5, 0.328], ["H", 0.5, 0.8333, 0.328], ["H", 0.6667, 0.6667, 0.328], ["H", 0.6667, 0.1667, 0.328], ["H", 0.8333, 0.5, 0.328], ["H", 0.0, 0.8333, 0.328], ["H", 1.0, 0.3333, 0.328], ["Ga", 0.0028, 0.5003, 0.0006], ["Ga", 0.1671, 0.8344, 0.9989], ["Ga", 0.9989, 0.9969, 0.0014], ["Ga", 0.1661, 0.3323, 0.0018], ["Ga", 0.3322, 0.6715, 0.9985], ["Ga", 0.3347, 0.1728, 0.0005], ["Ga", 0.5089, 0.5207, 0.9995], ["Ga", 0.6585, 0.8229, 0.9993], ["Ga", 0.4958, 0.0037, 0.998], ["Ga", 0.6694, 0.3354, 0.0005], ["Ga", 0.8344, 0.6648, 0.0012], ["Ga", 0.831, 0.1639, 0.0006], ["N", 0.1673, 0.6683, 0.0131], ["N", 0.3321, 0.0045, 0.013], ["N", 0.1668, 0.1675, 0.0141], ["N", 0.333, 0.503, 0.0118], ["N", 0.4992, 0.8385, 0.0123], ["N", 0.5029, 0.3437, 0.0115], ["N", 0.6745, 0.6702, 0.0159], ["N", 0.8276, 0.9948, 0.0118], ["N", 0.6648, 0.1653, 0.0123], ["N", 0.8366, 0.4982, 0.0137], ["N", 0.0014, 0.8318, 0.0132], ["N", 0.9981, 0.3295, 0.0136], ["Ga", 0.1672, 0.6674, 0.0529], ["Ga", 0.333, 0.0001, 0.0528], ["Ga", 0.167, 0.1667, 0.0537], ["Ga", 0.3338, 0.5012, 0.0528], ["Ga", 0.5, 0.8345, 0.0525], ["Ga", 0.5005, 0.3355, 0.0526], ["Ga", 0.6679, 0.6672, 0.0544], ["Ga", 0.8317, 0.9984, 0.0527], ["Ga", 0.6656, 0.1657, 0.0529], ["Ga", 0.834, 0.5, 0.0534], ["Ga", 0.0005, 0.8326, 0.0531], ["Ga", 0.9995, 0.333, 0.0535], ["N", 0.0, 0.5, 0.0663], ["N", 0.1667, 0.8333, 0.0663], ["N", 0.0, 0.0, 0.0663], ["N", 0.1667, 0.3333, 0.0663], ["N", 0.3333, 0.6667, 0.0663], ["N", 0.3333, 0.1667, 0.0663], ["N", 0.5, 0.5, 0.0663], ["N", 0.6667, 0.8333, 0.0663], ["N", 0.5, 0.0, 0.0663], ["N", 0.6667, 0.3333, 0.0663], ["N", 0.8333, 0.6667, 0.0663], ["N", 0.8333, 0.1667, 0.0663], ["Ga", 0.0, 0.5, 0.1064], ["Ga", 0.1667, 0.8333, 0.1064], ["Ga", 0.0, 0.0, 0.1064], ["Ga", 0.1667, 0.3333, 0.1064], ["Ga", 0.3333, 0.6667, 0.1064], ["Ga", 0.3333, 0.1667, 0.1064], ["Ga", 0.5, 0.5, 0.1064], ["Ga", 0.6667, 0.8333, 0.1064], ["Ga", 0.5, 0.0, 0.1064], ["Ga", 0.6667, 0.3333, 0.1064], ["Ga", 0.8333, 0.6667, 0.1064], ["Ga", 0.8333, 0.1667, 0.1064], ["N", 0.1667, 0.6667, 0.1195], ["N", 0.3333, 1.0, 0.1195], ["N", 0.1667, 0.1667, 0.1195], ["N", 0.3333, 0.5, 0.1195], ["N", 0.5, 0.8333, 0.1195], ["N", 0.5, 0.3333, 0.1195], ["N", 0.6667, 0.6667, 0.1195], ["N", 0.8333, 1.0, 0.1195], ["N", 0.6667, 0.1667, 0.1195], ["N", 0.8333, 0.5, 0.1195], ["N", 0.0, 0.8333, 0.1195], ["N", 1.0, 0.3333, 0.1195], ["Ga", 0.1667, 0.6667, 0.1596], ["Ga", 0.3333, 1.0, 0.1596], ["Ga", 0.1667, 0.1667, 0.1596], ["Ga", 0.3333, 0.5, 0.1596], ["Ga", 0.5, 0.8333, 0.1596], ["Ga", 0.5, 0.3333, 0.1596], ["Ga", 0.6667, 0.6667, 0.1596], ["Ga", 0.8333, 1.0, 0.1596], ["Ga", 0.6667, 0.1667, 0.1596], ["Ga", 0.8333, 0.5, 0.1596], ["Ga", 0.0, 0.8333, 0.1596], ["Ga", 1.0, 0.3333, 0.1596], ["N", 0.0, 0.5, 0.1728], ["N", 0.1667, 0.8333, 0.1728], ["N", 0.0, 0.0, 0.1728], ["N", 0.1667, 0.3333, 0.1728], ["N", 0.3333, 0.6667, 0.1728], ["N", 0.3333, 0.1667, 0.1728], ["N", 0.5, 0.5, 0.1728], ["N", 0.6667, 0.8333, 0.1728], ["N", 0.5, 0.0, 0.1728], ["N", 0.6667, 0.3333, 0.1728], ["N", 0.8333, 0.6667, 0.1728], ["N", 0.8333, 0.1667, 0.1728], ["Ga", 0.0, 0.5, 0.2129], ["Ga", 0.1667, 0.8333, 0.2129], ["Ga", 0.0, 0.0, 0.2129], ["Ga", 0.1667, 0.3333, 0.2129], ["Ga", 0.3333, 0.6667, 0.2129], ["Ga", 0.3333, 0.1667, 0.2129], ["Ga", 0.5, 0.5, 0.2129], ["Ga", 0.6667, 0.8333, 0.2129], ["Ga", 0.5, 0.0, 0.2129], ["Ga", 0.6667, 0.3333, 0.2129], ["Ga", 0.8333, 0.6667, 0.2129], ["Ga", 0.8333, 0.1667, 0.2129], ["N", 0.1667, 0.6667, 0.226], ["N", 0.3333, 1.0, 0.226], ["N", 0.1667, 0.1667, 0.226], ["N", 0.3333, 0.5, 0.226], ["N", 0.5, 0.8333, 0.226], ["N", 0.5, 0.3333, 0.226], ["N", 0.6667, 0.6667, 0.226], ["N", 0.8333, 1.0, 0.226], ["N", 0.6667, 0.1667, 0.226], ["N", 0.8333, 0.5, 0.226], ["N", 0.0, 0.8333, 0.226], ["N", 1.0, 0.3333, 0.226], ["H", 0.3333, 1.0, 0.2469], ["H", 0.1667, 0.1667, 0.2469], ["H", 0.3333, 0.5, 0.2469], ["H", 0.5, 0.8333, 0.2469], ["H", 0.6667, 0.6667, 0.2469], ["H", 0.6667, 0.1667, 0.2469], ["H", 0.8333, 0.5, 0.2469], ["H", 0.0, 0.8333, 0.2469], ["H", 1.0, 0.3333, 0.2469], ["O", 0.4169, 0.5105, 0.7552], ["Hf", 0.3571, 0.9206, 0.644], ["Ge", 0.0104, 0.6916, 0.6305], ["O", 0.6721, 0.801, 0.6139], ["Ge", 0.138, 0.2398, 0.6834], ["Ge", 0.0119, 0.3459, 0.9472], ["O", 0.1932, 0.7103, 0.7252], ["O", 0.118, 0.2805, 0.6127], ["O", 0.3372, 0.6635, 0.8062], ["Ge", 0.7258, 0.4969, 0.945], ["Hf", 0.2501, 0.1063, 0.8836], ["O", 0.4298, 0.9802, 0.7244], ["O", 0.0128, 0.0093, 0.9644], ["O", 0.5037, 0.9925, 0.6129], ["O", 0.8193, 0.4823, 0.9176], ["O", 0.6903, 0.5552, 0.867], ["O", 0.9037, 0.4865, 0.7643], ["O", 0.8688, 0.7065, 0.6123], ["O", 0.8014, 0.0484, 0.9065], ["Ge", 0.0673, 0.093, 0.739], ["Ge", 0.3172, 0.9073, 0.9407], ["O", 0.6235, 0.3589, 0.8176], ["Hf", 0.4745, 0.629, 0.8263], ["Ge", 0.9742, 0.1446, 0.6296], ["O", 0.1399, 0.3038, 0.9623], ["O", 0.4682, 0.1293, 0.6511], ["O", 0.8282, 0.1579, 0.6129], ["O", 0.9124, 0.0023, 0.7574], ["O", 0.3236, 0.6884, 0.8591], ["O", 0.057, 0.2227, 0.8351], ["Hf", 0.0555, 0.5231, 0.7403], ["O", 0.6032, 0.6402, 0.7995], ["O", 0.4249, 0.4601, 0.8491], ["O", 0.208, 0.2728, 0.875], ["Ge", 0.2535, 0.3045, 0.8383], ["O", 0.6199, 0.9248, 0.7555], ["Ge", 0.0747, 0.9292, 0.686], ["O", 0.323, 0.2012, 0.9623], ["O", 0.465, 0.04, 0.961], ["O", 0.0234, 0.4872, 0.9635], ["Ge", 0.4551, 0.4896, 0.6791], ["O", 0.964, 0.9914, 0.6102], ["O", 0.7126, 0.7236, 0.7478], ["O", 0.025, 0.1818, 0.7125], ["Ge", 0.1525, 0.149, 0.9494], ["O", 0.1488, 0.1011, 0.6692], ["O", 0.9118, 0.7829, 0.8393], ["Ge", 0.0559, 0.7749, 0.851], ["O", 0.5401, 0.7265, 0.9116], ["O", 0.775, 0.5076, 0.6911], ["O", 0.2219, 0.9049, 0.6809], ["O", 0.5873, 0.5798, 0.703], ["O", 0.3454, 0.7036, 0.9612], ["O", 0.0253, 0.6203, 0.662], ["O", 0.1727, 0.8291, 0.9616], ["Hf", 0.7993, 0.8044, 0.8676], ["Hf", 0.7197, 0.3515, 0.7827], ["O", 0.8145, 0.6443, 0.9644], ["Ge", 0.8331, 0.578, 0.888], ["O", 0.135, 0.008, 0.7202], ["O", 0.3245, 0.185, 0.6115], ["O", 0.6521, 0.1654, 0.9177], ["Ge", 0.4669, 0.2722, 0.6326], ["Ge", 0.5932, 0.0568, 0.7407], ["O", 0.6038, 0.7739, 0.8554], ["O", 0.2887, 0.3883, 0.6941], ["O", 0.1849, 0.8253, 0.6164], ["Ge", 0.7274, 0.0727, 0.935], ["O", 0.9165, 0.7958, 0.7023], ["O", 0.3065, 0.0394, 0.9215], ["O", 0.8355, 0.2789, 0.8061], ["Ge", 0.7478, 0.8925, 0.7419], ["O", 0.6022, 0.1687, 0.7661], ["Ge", 0.8993, 0.4686, 0.6788], ["O", 0.4887, 0.3735, 0.6609], ["Ge", 0.7604, 0.6581, 0.6891], ["Ge", 0.3088, 0.8441, 0.7042], ["O", 0.2971, 0.3978, 0.8059], ["Ge", 0.9549, 0.3053, 0.8298], ["Hf", 0.8096, 0.099, 0.6879], ["O", 0.5018, 0.503, 0.6111], ["O", 0.5511, 0.4266, 0.9347], ["Hf", 0.4777, 0.8171, 0.8822], ["O", 0.9537, 0.9961, 0.8722], ["O", 0.455, 0.2397, 0.8921], ["O", 0.6754, 0.3321, 0.9628], ["O", 0.5651, 0.6726, 0.9711], ["O", 0.986, 0.5448, 0.6111], ["O", 0.9877, 0.6186, 0.8707], ["O", 0.6248, 0.3112, 0.6136], ["Ge", 0.2604, 0.3853, 0.7699], ["O", 0.0045, 0.8439, 0.6506], ["O", 0.8624, 0.2194, 0.8628], ["Hf", 0.4945, 0.2209, 0.9322], ["O", 0.8062, 0.3121, 0.6609], ["O", 0.7249, 0.6998, 0.6564], ["O", 0.8682, 0.9963, 0.6533], ["O", 0.8497, 0.1898, 0.9607], ["O", 0.7013, 0.327, 0.8703], ["O", 0.9798, 0.4303, 0.7053], ["Hf", 0.5502, 0.3587, 0.8527], ["Ge", 0.8478, 0.841, 0.6349], ["O", 0.1434, 0.7507, 0.8235], ["O", 0.3797, 0.6874, 0.6119], ["O", 0.8568, 0.7405, 0.8999], ["O", 0.1791, 0.9165, 0.8697], ["O", 0.4398, 0.6099, 0.6587], ["O", 0.0859, 0.4737, 0.838], ["O", 0.128, 0.1346, 0.9149], ["O", 0.0109, 0.2483, 0.6624], ["O", 0.013, 0.3264, 0.9132], ["O", 0.759, 0.9236, 0.7068], ["Ge", 0.2121, 0.6435, 0.8298], ["O", 0.6496, 0.0325, 0.6628], ["Hf", 0.0019, 0.1802, 0.8845], ["Ge", 0.5918, 0.5764, 0.7657], ["Ge", 0.6989, 0.1775, 0.8794], ["O", 0.3822, 0.8181, 0.6741], ["O", 0.6347, 0.925, 0.9563], ["O", 0.1369, 0.4296, 0.761], ["Hf", 0.6725, 0.1665, 0.6358], ["Ge", 0.5038, 0.745, 0.9451], ["O", 0.7286, 0.1532, 0.7177], ["Ge", 0.505, 0.6512, 0.6258], ["O", 0.5683, 0.0141, 0.8695], ["O", 0.199, 0.211, 0.7608], ["O", 0.6339, 0.4489, 0.7637], ["O", 0.3876, 0.845, 0.9165], ["O", 0.3278, 0.1928, 0.8433]]}, "definitions": "The barrier for holes is the channel's valence edge less the insulator's, and that for electrons is the insulator's conduction edge less the channel's. By our own rule, the glass's valence edge passes over one filled level for every 20 anions, which in oxides usually puts it 0.2 to 0.7 eV under the highest, and with nitrogen can put it further. Its conduction edge passes over up to as many empty levels that are spread over fewer than ten atoms.", "run_times": ["r²SCAN and HSE06 on the channel's crystal (4 atoms): 11 s on 16 vCPUs (Intel Xeon).", "melt, quench and vibrations of the glass with PET-MAD, 6 runs (111 atoms): 2,242 to 2,909 s each on 4 vCPUs (AMD EPYC).", "r²SCAN relaxation of the glass in the DFT code, 6 runs (111 atoms): 162 to 898 s each on 16 vCPUs (AMD EPYC).", "levels of the glass in the DFT code, once with HSE06 and twice with dielectric-dependent PBE0, 6 runs (111 atoms): 508 to 974 s each on 16 vCPUs (AMD EPYC).", "melt and quench of the insulator on the channel with PET-MAD, 10 runs (297 atoms): 1,181 to 2,444 s each on 16 vCPUs (AMD EPYC, Intel Xeon).", "r²SCAN relaxation of the stack in the DFT code, 10 runs (387 atoms): 442 to 1,421 s each on 16 vCPUs (AMD EPYC, Intel Xeon)."]}